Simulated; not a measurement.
{"formula": "CsLiCdP2O7", "space_group": "Pmc2_1", "property": "band gap under pressure", "method": {"name": "r²SCAN, from cells of slightly less and more volume with the shape and atoms relaxed, at 0 K", "program": "dft", "known_error": "In our tests of r²SCAN on nine mostly stiff crystals without moments, the gap's dE/d ln V was on average 1.0 eV from the measured one and its dE/dP 7 meV per GPa, though a soft crystal's error per GPa can be many times that."}, "notes": ["The remaining notes are on the crystal's structure and ground state.", "The gap in r²SCAN is typically 20 to 30% too narrow, by our tests."], "structure": {"cell": {"a": 12.69, "b": 5.341, "c": 10.612}, "sites": [["Cs", "2a", 0, 0.0204, 0], ["Cs", "2b", 0.5, 0.4758, 0.2561], ["Li", "4c", 0.25, 0.479, 0.0134], ["Cd", "4c", 0.249, 0.0845, 0.7238], ["P", "4c", 0.1178, 0.4683, 0.2558], ["P", "4c", 0.3817, 0.0122, 0.498], ["O", "2a", 0, 0.4534, 0.8007], ["O", "2b", 0.5, 0.0637, 0.0414], ["O", "4c", 0.1202, 0.1848, 0.2571], ["O", "4c", 0.1379, 0.4106, 0.6278], ["O", "4c", 0.1894, 0.4064, 0.8527], ["O", "4c", 0.3123, 0.1735, 0.0694], ["O", "4c", 0.3594, 0.2746, 0.5469], ["O", "4c", 0.379, 0.0144, 0.8558]], "relaxed_in": "r²SCAN", "starting_structure": "a calculated one from the Materials Cloud three-dimensional crystals database, as copied in the data set Massive Atomic Diversity"}, "values": {"gap_slope_with_pressure_meV_per_GPa": 68.7, "gap_slope_with_log_volume_eV": -3.45, "least_direct_gap_slope_with_log_volume_eV": -4.14, "hydrostatic_bulk_modulus_GPa": 50.1}, "ground_state": {"method": "r²SCAN", "program": "dft", "energy_above_hull_meV_per_atom": 0, "band_gap_eV": 4.48, "magnetic_order": "none"}, "notes_on_the_results": {"notes": ["With 2% less and more volume (steps of 0.02 in ln V), and the shape and atoms relaxed, the pressure changes by +1.05 and −0.96 GPa, which is a bulk modulus of 50.1 GPa. Each 1% of volume changes a by 0.27%, b by 0.35% and c by 0.38%.", "The r²SCAN gap changes by +68 meV when squeezed and by −69 meV when stretched, so dE/d ln V is −3.45 eV and dE/dP is 68.7 meV per GPa.", "The least direct gap changes by +82 meV when squeezed and by −84 meV when stretched, so its dE/d ln V is −4.14 eV and its dE/dP is 82.6 meV per GPa."]}, "run_times": {"this_property": ["r²SCAN relaxation in a fixed cell, 6 runs (48 atoms, 60 k-points): from 57 s (2 steps) to 3.6 min (8 steps) on 16 vCPUs, summing to 12 min.", "r²SCAN single point with band energies, 3 runs (48 atoms, 16 k-points, bands at 31 k-points): 35 to 58 s each on 16 vCPUs (Intel Xeon), summing to 2.3 min.", "Together these used 3.7 vCPU-hours."]}}